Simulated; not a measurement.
{"formula": "SrZrIr2Al", "space_group": "I-4m2", "property": "plasma frequency and Fermi velocity", "method": {"name": "r²SCAN", "program": "The DFT code and BoltzTraP2 26.3.1", "known_error": "In our tests on 28 metals, its plasma frequencies missed the measured ones by 13% in the median and were mostly too high, most of all in the magnets Fe and FeSn, at 1.7 and 2.6 times the measured."}, "notes": ["BoltzTraP2 interpolated the bands from 180 irreducible k-points. The sums over the Fermi surface are at 300 K, without spin–orbit coupling. The plasma frequency is Drude's, unscreened. All electrons are taken to have one mean free path λ, which isn't calculated. Correlations that make electrons heavier are left out."], "values": {"plasma_frequency_eV": 3.45, "rms_fermi_velocity_1e5_m_per_s": 4.43, "resistivity_times_mean_free_path_1e-16_ohm_m2": 19.7, "lowest_plasma_frequency_eV": 3.2, "highest_plasma_frequency_eV": 3.56, "resistivity_times_mean_free_path_along_best_axis_1e-16_ohm_m2": 18.7, "resistivity_times_mean_free_path_along_worst_axis_1e-16_ohm_m2": 22.4}, "structure": {"cell": {"a": 4.297, "c": 11.367}, "sites": [["Sr", "2a", 0, 0, 0], ["Zr", "2c", 0, 0.5, 0.25], ["Ir", "4e", 0, 0, 0.3851], ["Al", "2d", 0, 0.5, 0.75]], "relaxed_in": "r²SCAN", "starting_structure": "a calculated one from the Alexandria database"}, "ground_state": {"method": "r²SCAN", "program": "dft", "energy_above_hull_meV_per_atom": 35, "magnetic_order": "none"}, "notes_on_the_results": {"notes": ["The plasma frequency is 3.56 eV in the ab plane and 3.20 along c, with a root mean square of 3.45. On their own k-mesh, these sums have 0.49 states per eV and atom at the Fermi level.", "The resistivity times λ is 18.7 × 10⁻¹⁶ Ω m² in the ab plane and 22.4 along c, with a harmonic mean of 19.7."]}, "run_times": {"this_property": ["r²SCAN single point with band energies, 3 runs (5 atoms, 512 k-points): from 16 s (bands at 87 k-points) to 30 s (bands at 320 k-points) on 4 vCPUs, summing to 68 s.", "BoltzTraP2, band interpolation and Boltzmann transport, 2 runs (5 atoms, 4 bands): 4 s (87 irreducible k-points) and 4 s (180 irreducible k-points) on 4 vCPUs (AMD EPYC).", "Together these used 5.1 vCPU-minutes."]}}